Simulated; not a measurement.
{"material": "A free film of monoclinic (P2₁/c) HfO2 with (010) faces, 6 layers of cations thick, at its crystal's own lattice, with 1 × (O added as a peroxide) on each face of the cell", "series": ["A free film of monoclinic (P2₁/c) HfO2 with (010) faces, 6 layers of cations thick, at its crystal's own lattice, with both faces ended alike. What changes is the ending.", "A free film of HfO2 with faces that come from the fluorite cube's {100}, 6 layers of cations thick, at its crystal's own lattice, with 1 × (O added as a peroxide) on each face of the cell. What changes is the phase and its face.", "A free film of a compound in the phase monoclinic (P2₁/c) with (010) faces, 6 layers of cations thick, at its crystal's own lattice, with 1 × (O added as a peroxide) on each face of the cell. What changes is the compound.", "A free film of monoclinic (P2₁/c) HfO2 with (010) faces, 6 layers of cations thick, at its crystal's own lattice, with n × (O added as a peroxide) on each face of the cell. What changes is the number n."], "method": "Plane-wave PAW DFT in VASP 6.6.1, with static nuclei and a 600 eV cutoff, on a neutral periodic film of Hf12O26 with 14 Å of vacuum and a dipole correction. It was cut from the crystal's r²SCAN+rVV10 structure (indexed on a cell of 5.087, 5.183 and 5.249 Å at 90.0°, 99.3° and 90.0°), with a face of 5.087 × 5.249 Å at 80.7°. Energies are on a 2×2 k-mesh that is shifted off Γ. Levels are on a 2×2 one with Γ, which can miss a band's edge, and so are HSE06's energies, as differences from r²SCAN+rVV10's. One-shot HSE06 is HSE06's energy and levels on r²SCAN+rVV10's orbitals, without self-consistency. There is no vibrational energy, substrate or electrode. The learned potential PET-MAD, with an electrostatic term of ours, relaxed 427 arrangements of a face on 1 cut of the crystal, with the inside held, and then 32 whole films. With its steps, r²SCAN+rVV10 relaxed 1 structure. No larger cell was searched, and no other phase unless the film fell into it. Every atom was free, with no symmetry. The other functionals' values are single points on that structure and on its crystal's. By our own marks, a film keeps its phase if at most a twentieth of its middle layers' bonds break, as few are new, and as vectors they lie within 0.42 Å of the crystal's on average. A bond that moves by over 1.2 Å counts as broken.", "known_errors": ["We have no measured energy for this sort of ending.", "The crystals' ionisation energies in HSE06, one-shot or self-consistent, against 9 from photoemission on oxides and GaN: 7% off on average (our mark is 10%), and 3 are too large in size; the changes between them are 71% off (mark 50%), and 24 of 27 go the right way. This missed our marks.", "A search with twice the effort, from another seed, found a lower form, by over 0.02 J/m², in 3 of 34 films with an ending or moved ions that keep their phase. The largest gain was 0.09 J/m², or 8% of their mean surface energy.", "The records give the forms so found, but a film with no such start may have missed as much.", "In PBEsol, Quantum ESPRESSO's energies for each area differ from VASP's by 1.1% on average, in 82 of our bare films.", "On average over the 348 of our bare HfO2 films that had both, one-shot HSE06 differs from self-consistent HSE06 by 0.3% in the energy for each area, +0.05 eV (+0.6%) in the ionisation energy and +0.13 eV (+2.5%) in the gap.", "Another code, our DFT code, with its own PAW files, puts the polar, antipolar and tetragonal crystals' r²SCAN+rVV10 energies over the monoclinic's within 2.1 meV per cation of VASP's, and within 3.5%."], "thickness_at_the_crystal's_density_nm": 1.55, "r²SCAN+rVV10_phase": "Of the 42 bonds that its middle has as cut, it has broken 2, and it has made 0 new. As vectors they lie 0.28 Å from the crystal's. The coordination there is 6.6. So it keeps its phase.", "energies": {"about": "The film's energy over that of its crystal and the gases, for the area of its two faces, so it's their mean. The cell takes up 1 O2, as free molecules at 0 K.", "surface_energy_J_per_m2": {"r²SCAN+rVV10": 1.695, "r²SCAN": 1.538, "PBEsol": 1.363, "LDA": 1.432, "one-shot HSE06": 1.515, "HSE06": 1.513, "spread_as_percent_of_the_main_value": 20}, "the_compound's_usual_phase": "monoclinic (P2₁/c)", "the_film's_energy_over_that_phase's_crystal_and_the_gases_meV_per_cation": {"r²SCAN+rVV10": 464.5, "r²SCAN": 421.6, "PBEsol": 373.7, "LDA": 392.6, "one-shot HSE06": 415.2, "HSE06": 414.6}, "coverage": "3.80 × (O added as a peroxide) per nm²", "energy_of_the_change_from_the_bare_film_eV": {"for": "each (O added as a peroxide)", "r²SCAN+rVV10": -0.166, "r²SCAN": -0.041, "PBEsol": -0.189, "LDA": -0.494, "one-shot HSE06": 0.135, "HSE06": 0.134, "methods_agree_on_the_sign": "no"}}, "r²SCAN+rVV10_stress": {"about": "The film's stress beyond its crystal's, as the mean of its two faces. It's positive where a face would shrink, and x is along the cell's first axis.", "surface_stress_N_per_m": {"xx": 0.62, "yy": 5.42, "xy": -0.16}}, "levels_eV": {"the_top's_vacuum_over_the_bottom's": {"r²SCAN+rVV10": 0.0, "r²SCAN": 0.0, "PBEsol": 0.0, "LDA": 0.0, "HSE06": 0.0}, "about_the_edges": "Against the vacuum beside each face. The film's own edges are its last filled and first empty levels, wherever in the film they lie. The crystal's edges are those of the bulk, placed by the mean potential at the middle layers' cations, so they leave out surface states and confinement.", "the_film's_own_edges": {"r²SCAN+rVV10": {"top": {"ionisation_energy": 8.12, "electron_affinity": 3.81}, "bottom": {"ionisation_energy": 8.12, "electron_affinity": 3.81}, "gap": 4.31}, "one-shot HSE06": {"top": {"ionisation_energy": 9.02, "electron_affinity": 3.31}, "bottom": {"ionisation_energy": 9.02, "electron_affinity": 3.31}, "gap": 5.7}, "HSE06": {"top": {"ionisation_energy": 9.03, "electron_affinity": 3.45}, "bottom": {"ionisation_energy": 9.03, "electron_affinity": 3.45}, "gap": 5.59}}, "the_crystal's_edges": {"r²SCAN+rVV10": {"top": {"ionisation_energy": 8.16, "electron_affinity": 3.61}, "bottom": {"ionisation_energy": 8.16, "electron_affinity": 3.61}, "gap": 4.55}, "one-shot HSE06": {"top": {"ionisation_energy": 8.9, "electron_affinity": 3.14}, "bottom": {"ionisation_energy": 8.9, "electron_affinity": 3.14}, "gap": 5.75}, "HSE06": {"top": {"ionisation_energy": 8.94, "electron_affinity": 3.28}, "bottom": {"ionisation_energy": 8.94, "electron_affinity": 3.28}, "gap": 5.66}}, "change_in_the_crystal's_ionisation_energy_from_the_bare_film_as_the_faces'_mean": {"r²SCAN+rVV10": -0.11, "one-shot HSE06": -0.1, "HSE06": -0.08, "methods_agree_on_the_sign": "yes"}, "a_triplet's_energy_over_this_state_in_r²SCAN+rVV10": "about 4.7. "}, "r²SCAN+rVV10_structure": {"about": "Coordinations are Hoppe's effective ones, with their weighted bond lengths. An anion's charge is Bader's, with its hydrogens'. A face's anions are those down to 1.2 Å under its outer layer of cations.", "space_group_within_0.05_A": "Pc", "its_cut_leaves_two_like_faces": true, "the_crystal": {"coordination": 6.8, "bond_A": 2.125, "bader_charge_e": 2.65, "anions": ["4 O on 3 cations at 2.08 Å, -1.30 e", "4 O on 4 cations at 2.19 Å, -1.35 e"]}, "layers_of_cations_from_the_top": {"coordination": [6.6, 6.7, 6.6, 6.6, 6.7, 6.6], "bond_A": [2.13, 2.132, 2.118, 2.118, 2.132, 2.13], "bader_charge_e": [2.62, 2.65, 2.65, 2.65, 2.65, 2.62]}, "spacings_between_them_A": [2.365, 2.637, 2.571, 2.637, 2.364], "their_changes_from_the_crystal's_percent": [-8.8, 1.8, -0.8, 1.8, -8.8], "each_face's_anions_and_any_foreign_ones_inside": {"top": ["1 O on 2 cations at 1.97 Å, -1.22 e", "2 O on 4 cations at 2.20 Å, -1.35 e", "2 O of a peroxide on 2 cations at 2.16 Å, -0.66 e"], "bottom": ["1 O on 2 cations at 1.97 Å, -1.22 e", "2 O on 4 cations at 2.20 Å, -1.35 e", "2 O of a peroxide on 2 cations at 2.16 Å, -0.66 e"]}, "cell_A": [[5.087, 0.0, 0.0], [0.849, 5.18, 0.0], [0.0, 0.0, 28.8]], "fractional_positions": {"O": "0.5963 0.5972 0.7572; 0.3999 0.4136 0.7568; 0.0008 0.0012 0.7554; 0.0004 0.5052 0.6895; 0.4996 0.0031 0.6884; 0.5101 0.4997 0.6666; 0.9969 0.0187 0.6657; 0.1045 0.6216 0.6043; 0.5409 0.0341 0.5960; 0.6134 0.5500 0.5798; 0.0604 0.1522 0.5781; 0.9357 0.8598 0.5154; 0.4448 0.0422 0.5024; 0.4447 0.5422 0.4976; 0.9357 0.3598 0.4847; 0.0603 0.6522 0.4219; 0.6133 0.0500 0.4202; 0.5408 0.5341 0.4040; 0.1044 0.1216 0.3957; 0.9967 0.5187 0.3343; 0.5098 0.9997 0.3334; 0.4994 0.5030 0.3116; 0.0001 0.0052 0.3105; 0.0003 0.5010 0.2446; 0.3995 0.9135 0.2432; 0.5959 0.0971 0.2428", "Hf": "0.7516 0.2520 0.7186; 0.2491 0.7578 0.7181; 0.7500 0.7443 0.6364; 0.2456 0.2651 0.6360; 0.2856 0.8088 0.5521; 0.7288 0.2369 0.5372; 0.7287 0.7369 0.4629; 0.2855 0.3088 0.4479; 0.2454 0.7651 0.3640; 0.7499 0.2443 0.3636; 0.2488 0.2577 0.2820; 0.7513 0.7520 0.2815"}}, "run_times": ["a crystal's r²SCAN+rVV10 relaxation in VASP, with steps from PET-MAD, 3 runs (12 to 24 atoms): 415 to 482 s each on 16 vCPUs (AMD EPYC).", "a search of the faces with the learned potential PET-MAD, 5 runs (36 to 38 atoms): 112 to 227 s each on 16 vCPUs (AMD EPYC, Intel Xeon).", "a film's r²SCAN+rVV10 relaxation in VASP, with steps from PET-MAD, 2 runs (36 to 38 atoms): 463 to 1,020 s each on 16 vCPUs (AMD EPYC).", "relaxations with the learned potential PET-MAD, 3 runs (36 to 38 atoms): 22 to 42 s each on 8 vCPUs (AMD EPYC, Intel Xeon).", "a film's single points in VASP, in r²SCAN+rVV10, r²SCAN, PBEsol and the LDA, with Bader's charges by critic2, 2 runs (36 to 38 atoms): 526 to 568 s each on 16 vCPUs (AMD EPYC, Intel Xeon).", "a film's r²SCAN+rVV10 single point in VASP, as a triplet (38 atoms): 1,128 s on 16 vCPUs (AMD EPYC).", "a film's one-shot HSE06 single point in VASP, after one in r²SCAN+rVV10, 2 runs (36 to 38 atoms): 325 to 422 s each on 16 vCPUs (AMD EPYC, Intel Xeon).", "a film's HSE06 single point in VASP, after one in r²SCAN+rVV10, 2 runs (36 to 38 atoms): 1,608 to 2,075 s each on 32 vCPUs (AMD EPYC, Intel Xeon).", "a crystal's single points in VASP, in r²SCAN+rVV10, r²SCAN, PBEsol and the LDA, with Bader's charges by critic2 (12 atoms): 205 s on 8 vCPUs (AMD EPYC).", "a crystal's one-shot HSE06 single point in VASP, after one in r²SCAN+rVV10, 2 runs (12 atoms): 109 to 135 s each on 8 vCPUs (AMD EPYC).", "a crystal's HSE06 single point in VASP, after one in r²SCAN+rVV10 (12 atoms): 406 s on 16 vCPUs (Intel Xeon).", "a crystal's single points in VASP, in r²SCAN+rVV10, r²SCAN, PBEsol and the LDA, with Bader's charges by critic2 (12 atoms): 176 s on 16 vCPUs (AMD EPYC).", "a crystal's HSE06 single point in VASP, after one in r²SCAN+rVV10 (12 atoms): 583 s on 32 vCPUs (AMD EPYC).", "a crystal's r²SCAN+rVV10 relaxation in VASP, with steps from PET-MAD, 6 runs (12 atoms): 264 to 519 s each on 8 vCPUs (AMD EPYC).", "a molecule's r²SCAN+rVV10 relaxation in VASP, with steps from PET-MAD, and its single points in the other functionals (2 atoms): 832 s on 16 vCPUs (AMD EPYC)."]}